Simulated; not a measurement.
{"formula": "Co2Ni3Pd", "space_group": "R-3m", "property": "relaxed structure and formation energy", "method": {"name": "r²SCAN", "program": "dft", "known_error": "On magnetic metals in our tests, it missed measured formation enthalpies by 0.08 eV per atom and volumes by 2% on average. Its competing phases and elements may have used any of our builds. Put on one zero, their energies agreed within 0.13 meV per atom in nine of ten, but about one magnetic run in fifty ended in another state."}, "notes": ["A learned potential took the relaxation's first steps, and DFT finished it. No distortion of lower symmetry was looked for, except any that an order of spins or orbitals brings, so the crystal may be unstable against one.", "The hull is built from a list of measured and predicted phases of these elements, in the same method. Most of those were relaxed by a learned potential and then loosely by DFT, which in a few left the potential's cell as it was.", "In our tests the cohesive energies of 22 transition metals missed by 0.4 eV per atom on average, and a compound carries its elements' errors in proportion.", "The states at the Fermi level are averaged over about 0.1 eV.", "A label such as Co1 counts that element's sites, in the structure's order.", "The formation energy is relative to ferromagnetic fcc Co (lower in r²SCAN than its usual form), ferromagnetic fcc Ni and fcc Pd (ferromagnetic in r²SCAN, unlike the real metal; the moments lower that metal by about 10 meV per Pd atom).", "Our list of phases has no other structure of this formula, so none was compared.", "r²SCAN puts the magnetic metals Cr, Fe and Co too low in energy beside many of their compounds, so one that has been made can seem unstable, most of all where that element is among its competing phases. In our tests, the formation energies of CoSb, Co₂P, Zr₂Co, HfCo₂, FeGe, FeSi and Cr₃Si lay about 0.1 to 0.2 eV per atom above measured ones, but those of Pt's alloys with Cr or Fe (CrPt₃, FePt, FePt₃ and Fe₃Pt) lay about as far below.", "r²SCAN can give a metal moments that are too large, or that the real one lacks, and can choose the wrong order."], "structure": {"cell": {"a": 5.038, "c": 18.751}, "sites": [["Co", "3a", 0, 0, 0], ["Co", "9e", 0.5, 0, 0], ["Ni", "18h", 0.1642, 0.8358, 0.5591], ["Pd", "6c", 0, 0, 0.2199]], "relaxed_in": "r²SCAN", "before_relaxation": {"source": "a calculated one from the Alexandria database", "space_group": "R-3m", "cell": {"a": 5.104, "c": 18.795}, "sites": [["Co", "3a", 0, 0, 0], ["Co", "9e", 0.5, 0, 0], ["Ni", "18h", 0.1639, 0.8361, 0.5592], ["Pd", "6c", 0, 0, 0.2205]]}}, "values": {"formation_energy_eV_per_atom": 0.042, "energy_above_hull_meV_per_atom": 63, "cohesive_energy_eV_per_atom": 4.54, "band_gap_eV": 0.0, "states_at_fermi_level_per_eV_per_atom": 0.95, "unenhanced_sommerfeld_coefficient_mJ_per_K2_per_mol_of_atoms": 2.25, "density_g_per_cm3": 9.68, "volume_Å3_per_atom": 11.45, "magnetic_order": "ferromagnetic", "kind_of_order_is_decided_in_this_method": true, "net_moment_μB_per_formula_unit": 6.51, "dimensions_of_bonding": 3, "is_polar": false, "nearest_neighbours_Å": {"Co–Ni": 2.48, "Ni–Pd": 2.52}, "neighbours": {"Co1": "6 Ni at 2.50 Å and 6 Co at 2.52 Å [cuboctahedron]", "Co2": "4 Ni at 2.48 Å, 6 Co at 2.52 Å and 2 Pd at 2.58 Å [cuboctahedron]", "Ni": "3 Co (2 at 2.48 and 1 at 2.50 Å), 6 Ni (2 at 2.48, 2 at 2.56 and 2 at 2.64 Å) and 3 Pd (2 at 2.52 and 1 at 2.57 Å) [anticuboctahedron]", "Pd": "9 Ni (6 at 2.52 and 3 at 2.57 Å) and 3 Co at 2.58 Å [anticuboctahedron]"}, "shortest_distances_of_other_pairs_Å": {"Pd–Pd": 3.53}, "lowest_mixture_of_other_formulas": [{"formula": "CoNi", "space_group": "Pmma", "share_of_atoms": 0.635, "formation_energy_eV_per_atom": -0.024, "structure_is_from": "our own calculations"}, {"formula": "NiPd3", "space_group": "P4/mmm", "share_of_atoms": 0.222, "formation_energy_eV_per_atom": -0.023, "structure_is_by_analogy": true}, {"formula": "CoNi8", "space_group": "I4/mmm", "share_of_atoms": 0.143, "formation_energy_eV_per_atom": -0.007, "structure_is_from": "Alexandria"}], "energy_above_that_mixture_meV_per_atom": 63}, "run_times": {"relaxation_and_ground_state": ["The learned potential PET-OMat, first guess at the structure, which DFT may not use (12 atoms): 11 s on 4 vCPUs (AMD EPYC).", "r²SCAN single point, 9 runs (12 atoms): from 15 s to 68 s (both of those: 245 k-points, spin-polarised, light settings) on 4 vCPUs (Intel Xeon), summing to 5.1 min.", "r²SCAN single point, 13 runs (spin-polarised): from 6 s (24 atoms, 121 k-points, light settings) to 1.9 min (48 atoms, 200 k-points) on 16 vCPUs, summing to 5.7 min.", "r²SCAN relaxation, 5 runs (spin-polarised): from 12 s (12 atoms, 320 k-points, 5 steps) to 96 s (24 atoms, 150 k-points, 6 steps) on 16 vCPUs, summing to 4.7 min.", "r²SCAN single point with band energies (12 atoms, 800 k-points, bands at 168 k-points, spin-polarised): 28 s on 16 vCPUs (AMD EPYC).", "Together these used 3.3 vCPU-hours."]}}